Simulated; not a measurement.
{"subject": "A step of wet etching: the Si–As bond of SiF₃–AsH₂, attacked in water by HF, with 3 further water molecules", "context": "The cluster is a free molecule that stands for one site of arsenic-doped silicon, with no lattice to hold it. The etchant is met in dilute HF. Clusters and etchants are crossed systematically, so this needn't be a workable etch, and one step's rate isn't a film's etch rate.", "cluster_smiles": "F[Si:1](F)(F)[AsH2:2]", "etchant_smiles": "[FH:3]", "numbered_atoms": "1 is the centre, 2 leaves it, and 3 or an atom like it attacks. Protons on N, O, S and halogens are free to move, so the names are of the starting forms.", "total_charge": 0, "method": {"search": "A learned potential (OrbMol-v2), with a correction for the solvent that we fitted to DFT, searched at random for the complexes, intermediates and saddles, with protons passing directly or by way of the other molecules. It kept only paths on which the named etchant breaks the named bond, though a water may bind the centre too, and which leave the cluster's other bonds whole. So an attack by another of the molecules, on another bond or on a capping group may be faster. Most of that search ran on a quicker network that we taught to copy the potential, which then refined the lowest. All structures are closed shells, so no path by way of radicals, or of the solid's own electrons and holes, was searched.", "structures_and_vibrations": "B3LYP-D4 in PySCF, in a C-PCM continuum of water with SMD's radii (but at least 2 Å for metals), then converged the lowest candidates, followed each saddle downhill to both its ends by relaxations in short steps, and gave the vibrations, by differences of its forces. Its basis is def2-SVP on H to F, and def2-TZVP on heavier atoms without the main groups' f functions, with diffuse functions on N, chalcogens and halogens. Every structure, vibration and energy here is from DFT or beyond. ", "energies": "Final energies are single points by PySCF, in the def2-TZVPD basis with density fitting, in SMD's continuum of water at 25 °C, with SMD18's radii for Br and I and at least 2 Å for each metal. Elements past Kr have def2's scalar-relativistic core potentials, and there is no other relativity, no spin–orbit coupling and no counterpoise correction. The second continuum is C-PCM, with 1.2 times the van der Waals radii (1.32 Å for H, and at least 2.4 Å for metals) and no surface tensions. The values in a vacuum are on the same structures. There most ions with two or more negative charges don't bind their last electrons, which only the basis holds in. CCSD(T) is a composite estimate of its basis limit in a vacuum, with ωB97M-V's solvation energy added: Hartree–Fock in quadruple zeta, MP2's correlation extrapolated from triple and quadruple zeta (both by PySCF), and Psi4's DLPNO-CCSD(T) less its local MP2 in triple zeta, with its normal cut-offs, but for a tight one on pairs and looser ones on triples. The bases are jun-cc-pV(n+d)Z for H, B to F and Al to Cl, cc-pwCVnZ for the d block, and aug-cc-pwCVnZ less its highest diffuse shell for the heavier p block, with core potentials from Cu on. The d block's outer cores and the heavier p block's d shells are correlated, and other cores are frozen. On 14 small reactions of ours, the local approximation was 0.014 eV (0.6% of their mean size) from canonical CCSD(T) on average, and at most 0.04 eV (3%), and bound every complex a little too weakly.", "charges_and_bond_orders": "Charges, Wiberg's bond orders (both in intrinsic atomic orbitals) and frontier levels are ωB97M-V's in SMD. Atoms are numbered by their lines in that point's own structure, and angles are in degrees.", "free_energies": "A free energy adds to each method's energy the zero-point and thermal terms of a rigid rotor and harmonic oscillator, with Grimme's free-rotor entropy for soft modes, at 1 mol/L. Each state is the lowest arrangement that was found for it, with no symmetry number or entropy of conformers, so values are for one bond. Changes of conformer and of hydrogen bonds, the moves of protons away from an intermediate's centre or within the reactants' and products' complexes, and a metal's uptake of water are all taken to be fast.", "barriers_and_rates": "The barrier is the largest rise in free energy along the path, from the separate reactants, their complex, or any intermediate that is reached before that rise's top. B3LYP-D4, with estimated thermal terms, judges which minima off the path are so reached. But where such a minimum seemed deep enough to raise the barrier, and its way in lay within about 30 kJ/mol of that top, ωB97M-V at 25 °C settles it for all methods. Every method's barrier is along the path that is lowest by ωB97M-V, which needn't be its own lowest. Rates are Eyring's, with no tunnelling or recrossing. The continuum is that of pure water at 25 °C at every temperature, which is a rough stand-in for a hot or concentrated bath, and its own entropy is counted in the energy. Bringing molecules together costs a gas's entropy here, so a barrier from the separate reactants probably grows too fast with temperature, by roughly 15 kJ/mol in 100 K, and these rates give no reliable activation energy."}, "known_errors": "These calculations missed their check against measurements, in every method. On 31 measured rates of molecules in water, ωB97M-V's barriers are 13 kJ/mol (17%) off on average, which is over a hundredfold in rate. It orders 49 of 53 clearly different pairs of molecules' rates rightly, but its differences are about as far off as the measured ones are large. Against 19 etch rates of Si, Ge and their compounds, each taken as one site's barrier, it's 27 kJ/mol (30%) off, and orders only 16 of 21 clear pairs rightly, so it doesn't predict selectivities. Its 22 activation energies are 30 kJ/mol (51%) too low on average. No molecule tested an oxidation, fluoride's attack on Si, or any bond of Si or Ge but Si–O, and nothing tested HfO₂, ZrO₂, a low-k film or any III–V compound but AlN. In our own tests, three new searches in place of the one, with an earlier and less thorough way of following them up, moved 102 barriers by 4 kJ/mol (6%) on average, 13 of them by over 10, and by at most 26. Converging and vibrating the structures again in a triple-zeta basis on every atom moved 21 smaller cases' barriers by 1.2 kJ/mol (1.4%) on average, and by at most 4. The forces leave out the grid's response. Adding it, on a finer grid, moved 34 structures' free energies by 0.3 kJ/mol on average (0.4% of a typical barrier), and by at most 3.", "separate_reactants": {"about": "The zero of every level is the cluster alone at 1 mol/L, and the etchant together with its waters at 1 mol/L, each in the continuum.", "cluster": {"centre": "Si2", "centre's_charge": 1.74, "centre's_neighbours": [{"atoms": "Si2–As5", "group": "AsH₂, which leaves", "length_ang": 2.336, "bond_order": 1.01, "charge": -0.01}, {"atoms": "Si2–F1", "group": "F", "length_ang": 1.605, "bond_order": 0.64, "charge": -0.58, "hydrogen_bonds_accepted": 0, "angle_from_the_leaving_atom": 117}, {"atoms": "Si2–F3", "group": "F", "length_ang": 1.605, "bond_order": 0.64, "charge": -0.58, "hydrogen_bonds_accepted": 0, "angle_from_the_leaving_atom": 112}, {"atoms": "Si2–F4", "group": "F", "length_ang": 1.605, "bond_order": 0.64, "charge": -0.58, "hydrogen_bonds_accepted": 0, "angle_from_the_leaving_atom": 112}], "highest_filled_eV": -10.052, "lowest_empty_eV": 0.821}, "etchant_with_its_waters": {"molecules": "HF + 3 H₂O", "highest_filled_eV": -11.694}}, "mechanism": "associative: the centre takes a new group, and the bond breaks afterwards", "lowest_path_found": [{"point": "the reactants' complex", "molecules": "AsSiH₂F₃ + HF + 3 H₂O", "free_energy_at_25_C_kJ_per_mol": {"ωB97M-V": 36.3, "PBE0-D3(BJ)": 39.1, "r²SCAN-D4": 35.8, "LC-ωPBE-D3(BJ)": 38.1, "CCSD(T)": 41.8, "ωB97M-V in C-PCM": 38.6}, "energy_without_thermal_terms_by_ωB97M-V_kJ_per_mol": -16.3, "centre": "Si2", "centre's_charge": 1.71, "centre's_neighbours": [{"atoms": "Si2–As5", "group": "AsH₂, which leaves", "length_ang": 2.344, "bond_order": 0.99, "charge": -0.03}, {"atoms": "Si2–F1", "group": "F", "length_ang": 1.622, "bond_order": 0.61, "charge": -0.59, "hydrogen_bonds_accepted": 0, "angle_from_the_leaving_atom": 106}, {"atoms": "Si2–F3", "group": "F", "length_ang": 1.607, "bond_order": 0.63, "charge": -0.58, "hydrogen_bonds_accepted": 0, "angle_from_the_leaving_atom": 122}, {"atoms": "Si2–F4", "group": "F", "length_ang": 1.607, "bond_order": 0.63, "charge": -0.58, "hydrogen_bonds_accepted": 0, "angle_from_the_leaving_atom": 117}]}, {"point": "saddle 1", "what": "Between the two ends of its descents, Si2–F6 forms and H12 moves from F6 to O8.", "unstable_mode_per_cm": "140i", "that_mode_mostly_changes": ["Si2–F6", "O8–H12", "F6–H12"], "free_energy_at_25_C_kJ_per_mol": {"ωB97M-V": 33.9, "PBE0-D3(BJ)": 35.2, "r²SCAN-D4": 30.8, "LC-ωPBE-D3(BJ)": 34.5, "CCSD(T)": 42.2, "ωB97M-V in C-PCM": 38.6}, "energy_without_thermal_terms_by_ωB97M-V_kJ_per_mol": -12.3, "note": "By ωB97M-V, with the thermal terms, it lies under a neighbouring minimum, and so is no barrier from that side.", "centre": "Si2", "centre's_charge": 1.72, "centre's_neighbours": [{"atoms": "Si2–As5", "group": "AsH₂, which leaves", "length_ang": 2.345, "bond_order": 0.98, "charge": -0.03}, {"atoms": "Si2–F1", "group": "F", "length_ang": 1.606, "bond_order": 0.64, "charge": -0.58, "hydrogen_bonds_accepted": 0, "angle_from_the_leaving_atom": 122}, {"atoms": "Si2–F3", "group": "F", "length_ang": 1.627, "bond_order": 0.6, "charge": -0.6, "hydrogen_bonds_accepted": 0, "angle_from_the_leaving_atom": 106}, {"atoms": "Si2–F4", "group": "F", "length_ang": 1.613, "bond_order": 0.62, "charge": -0.57, "hydrogen_bonds_accepted": 1, "angle_from_the_leaving_atom": 118}, {"atoms": "Si2–F6", "group": "FH", "length_ang": 2.43, "bond_order": 0.14, "charge": -0.6, "hydrogen_bonds_accepted": 0, "angle_from_the_leaving_atom": 78}], "other_changing_bonds": [{"atoms": "F6–H12", "length_ang": 1.129, "bond_order": 0.42}, {"atoms": "O8–H12", "length_ang": 1.222, "bond_order": 0.41}]}, {"point": "intermediate 1", "what": "an adduct", "molecules": "AsSiH₂F₄⁻ + H₃O⁺ + 2 H₂O", "free_energy_at_25_C_kJ_per_mol": {"ωB97M-V": 10.4, "PBE0-D3(BJ)": 10.6, "r²SCAN-D4": 5.2, "LC-ωPBE-D3(BJ)": 8.4, "CCSD(T)": 19.3, "ωB97M-V in C-PCM": 20.5}, "energy_without_thermal_terms_by_ωB97M-V_kJ_per_mol": -50.9, "centre": "Si2", "centre's_charge": 1.75, "centre's_neighbours": [{"atoms": "Si2–As5", "group": "AsH₂, which leaves", "length_ang": 2.374, "bond_order": 0.91, "charge": -0.14}, {"atoms": "Si2–F1", "group": "F", "length_ang": 1.638, "bond_order": 0.6, "charge": -0.6, "hydrogen_bonds_accepted": 0, "angle_from_the_leaving_atom": 127}, {"atoms": "Si2–F3", "group": "F", "length_ang": 1.69, "bond_order": 0.52, "charge": -0.65, "hydrogen_bonds_accepted": 0, "angle_from_the_leaving_atom": 93}, {"atoms": "Si2–F4", "group": "F", "length_ang": 1.653, "bond_order": 0.57, "charge": -0.59, "hydrogen_bonds_accepted": 1, "angle_from_the_leaving_atom": 120}, {"atoms": "Si2–F6", "group": "F", "length_ang": 1.755, "bond_order": 0.45, "charge": -0.61, "hydrogen_bonds_accepted": 1, "angle_from_the_leaving_atom": 89}]}, {"point": "saddle 2", "what": "Between the two ends of its descents, Si2–O8 forms.", "unstable_mode_per_cm": "65i", "that_mode_mostly_changes": ["Si2–O8"], "free_energy_at_25_C_kJ_per_mol": {"ωB97M-V": 44.0, "PBE0-D3(BJ)": 49.9, "r²SCAN-D4": 40.5, "LC-ωPBE-D3(BJ)": 43.4, "CCSD(T)": 57.8, "ωB97M-V in C-PCM": 59.1}, "energy_without_thermal_terms_by_ωB97M-V_kJ_per_mol": -14.4, "centre": "Si2", "centre's_charge": 1.76, "centre's_neighbours": [{"atoms": "Si2–As5", "group": "AsH₂, which leaves", "length_ang": 2.41, "bond_order": 0.84, "charge": -0.16}, {"atoms": "Si2–F1", "group": "F", "length_ang": 1.642, "bond_order": 0.58, "charge": -0.61, "hydrogen_bonds_accepted": 0, "angle_from_the_leaving_atom": 108}, {"atoms": "Si2–F3", "group": "F", "length_ang": 1.752, "bond_order": 0.45, "charge": -0.6, "hydrogen_bonds_accepted": 1, "angle_from_the_leaving_atom": 87}, {"atoms": "Si2–F4", "group": "F", "length_ang": 1.655, "bond_order": 0.58, "charge": -0.61, "hydrogen_bonds_accepted": 0, "angle_from_the_leaving_atom": 152}, {"atoms": "Si2–F6", "group": "F", "length_ang": 1.683, "bond_order": 0.53, "charge": -0.64, "hydrogen_bonds_accepted": 0, "angle_from_the_leaving_atom": 92}, {"atoms": "Si2–O8", "group": "OH₂", "length_ang": 2.726, "bond_order": 0.09, "charge": -0.77, "hydrogen_bonds_accepted": 0, "angle_from_the_leaving_atom": 79}]}, {"point": "intermediate 2", "what": "an adduct", "molecules": "AsSiH₄OF₄⁻ + H₃O⁺ + H₂O", "free_energy_at_25_C_kJ_per_mol": {"ωB97M-V": 39.9, "PBE0-D3(BJ)": 48.2, "r²SCAN-D4": 34.6, "LC-ωPBE-D3(BJ)": 39.5, "CCSD(T)": 54.1, "ωB97M-V in C-PCM": 53.7}, "energy_without_thermal_terms_by_ωB97M-V_kJ_per_mol": -27.1, "centre": "Si2", "centre's_charge": 1.74, "centre's_neighbours": [{"atoms": "Si2–As5", "group": "AsH₂, which leaves", "length_ang": 2.45, "bond_order": 0.79, "charge": -0.24}, {"atoms": "Si2–F1", "group": "F", "length_ang": 1.703, "bond_order": 0.5, "charge": -0.6, "hydrogen_bonds_accepted": 1, "angle_from_the_leaving_atom": 94}, {"atoms": "Si2–F3", "group": "F", "length_ang": 1.746, "bond_order": 0.45, "charge": -0.6, "hydrogen_bonds_accepted": 1, "angle_from_the_leaving_atom": 90}, {"atoms": "Si2–F4", "group": "F", "length_ang": 1.676, "bond_order": 0.54, "charge": -0.63, "hydrogen_bonds_accepted": 0, "angle_from_the_leaving_atom": 173}, {"atoms": "Si2–F6", "group": "F", "length_ang": 1.69, "bond_order": 0.52, "charge": -0.64, "hydrogen_bonds_accepted": 0, "angle_from_the_leaving_atom": 91}, {"atoms": "Si2–O8", "group": "OH₂", "length_ang": 2.03, "bond_order": 0.32, "charge": -0.68, "hydrogen_bonds_accepted": 0, "angle_from_the_leaving_atom": 90}]}, {"point": "saddle 3", "what": "Between the two ends of its descents, Si2–As5 breaks and H18 moves from O9 to As5.", "unstable_mode_per_cm": "757i", "that_mode_mostly_changes": ["As5–H18", "O9–H18"], "free_energy_at_25_C_kJ_per_mol": {"ωB97M-V": 43.5, "PBE0-D3(BJ)": 44.2, "r²SCAN-D4": 32.4, "LC-ωPBE-D3(BJ)": 35.5, "CCSD(T)": 59.1, "ωB97M-V in C-PCM": 52.7}, "energy_without_thermal_terms_by_ωB97M-V_kJ_per_mol": -14.8, "centre": "Si2", "centre's_charge": 1.82, "centre's_neighbours": [{"atoms": "Si2–As5", "group": "AsH₂, which leaves", "length_ang": 2.488, "bond_order": 0.66, "charge": -0.08}, {"atoms": "Si2–F1", "group": "F", "length_ang": 1.688, "bond_order": 0.51, "charge": -0.64, "hydrogen_bonds_accepted": 0, "angle_from_the_leaving_atom": 90}, {"atoms": "Si2–F3", "group": "F", "length_ang": 1.687, "bond_order": 0.51, "charge": -0.64, "hydrogen_bonds_accepted": 0, "angle_from_the_leaving_atom": 87}, {"atoms": "Si2–F4", "group": "F", "length_ang": 1.678, "bond_order": 0.53, "charge": -0.64, "hydrogen_bonds_accepted": 0, "angle_from_the_leaving_atom": 175}, {"atoms": "Si2–F6", "group": "F", "length_ang": 1.677, "bond_order": 0.53, "charge": -0.64, "hydrogen_bonds_accepted": 0, "angle_from_the_leaving_atom": 93}, {"atoms": "Si2–O7", "group": "OH₂", "length_ang": 1.972, "bond_order": 0.34, "charge": -0.69, "hydrogen_bonds_accepted": 0, "angle_from_the_leaving_atom": 88}], "other_changing_bonds": [{"atoms": "As5–H18", "length_ang": 1.857, "bond_order": 0.45}, {"atoms": "O9–H18", "length_ang": 1.174, "bond_order": 0.45}]}, {"point": "the products' complex", "molecules": "SiH₂OF₄ + AsH₃ + 2 H₂O", "free_energy_at_25_C_kJ_per_mol": {"ωB97M-V": -69.7, "PBE0-D3(BJ)": -57.0, "r²SCAN-D4": -73.0, "LC-ωPBE-D3(BJ)": -68.5, "CCSD(T)": -66.7, "ωB97M-V in C-PCM": -67.1}, "energy_without_thermal_terms_by_ωB97M-V_kJ_per_mol": -114.5, "centre": "Si2", "centre's_charge": 2.08, "centre's_neighbours": [{"atoms": "Si2–As5", "group": "AsH₃, which leaves", "length_ang": 4.329, "bond_order": 0, "charge": 0.11}, {"atoms": "Si2–F1", "group": "F", "length_ang": 1.671, "bond_order": 0.54, "charge": -0.64, "hydrogen_bonds_accepted": 0}, {"atoms": "Si2–F3", "group": "F", "length_ang": 1.626, "bond_order": 0.61, "charge": -0.6, "hydrogen_bonds_accepted": 0}, {"atoms": "Si2–F4", "group": "F", "length_ang": 1.627, "bond_order": 0.61, "charge": -0.6, "hydrogen_bonds_accepted": 0}, {"atoms": "Si2–F6", "group": "F", "length_ang": 1.668, "bond_order": 0.54, "charge": -0.64, "hydrogen_bonds_accepted": 0}, {"atoms": "Si2–O7", "group": "OH₂", "length_ang": 1.714, "bond_order": 0.57, "charge": -0.73, "hydrogen_bonds_accepted": 0}], "imaginary_modes_counted_as_real_per_cm": ["132i"]}], "barrier": {"at_25_C_kJ_per_mol": {"ωB97M-V": 44.0, "PBE0-D3(BJ)": 49.9, "r²SCAN-D4": 40.5, "LC-ωPBE-D3(BJ)": 43.4, "CCSD(T)": 59.1, "ωB97M-V in C-PCM": 59.1}, "range_over_the_methods_kJ_per_mol": 18.6, "that_range_as_percent_of_ωB97M-V's_barrier": 42, "by_ωB97M-V_it_runs": "from the separate reactants to saddle 2", "its_parts_by_ωB97M-V_kJ_per_mol": {"energy_in_a_vacuum": 74.3, "the_continuum": -88.7, "zero_point_energy": 6.6, "thermal_enthalpy": 0.3, "minus_T_times_entropy": 51.5}, "the_same_rise_by_the_structures'_B3LYP-D4_kJ_per_mol": 52.6}, "rates": [{"celsius": 25, "barrier_by_ωB97M-V_kJ_per_mol": 44.0, "log10_of_the_rate_per_second_with_1_mol_per_L_of_etchant": {"ωB97M-V": 5.1, "PBE0-D3(BJ)": 4.1, "r²SCAN-D4": 5.7, "LC-ωPBE-D3(BJ)": 5.2, "CCSD(T)": 2.4, "ωB97M-V in C-PCM": 2.4}, "log10_of_the_dilute_rate_constant_from_the_separate_reactants_by_ωB97M-V_L_per_mol_s": 5.1}, {"celsius": 80, "barrier_by_ωB97M-V_kJ_per_mol": 54.3, "log10_of_the_rate_per_second_with_1_mol_per_L_of_etchant": {"ωB97M-V": 4.8, "PBE0-D3(BJ)": 4.0, "r²SCAN-D4": 5.4, "LC-ωPBE-D3(BJ)": 5.0, "CCSD(T)": 2.5, "ωB97M-V in C-PCM": 2.7}}], "another_path": {"mechanism": "associative: the centre takes a new group, and the bond breaks afterwards", "points": ["the reactants' complex", "saddle 1", "intermediate 1", {"point": "saddle 4", "what": "Between the two ends of its descents, H13 moves from O7 to As5 and H14 moves from O8 to O7.", "unstable_mode_per_cm": "856i", "that_mode_mostly_changes": ["O7–H13", "As5–H13"], "free_energy_at_25_C_kJ_per_mol": {"ωB97M-V": 47.8, "PBE0-D3(BJ)": 40.3, "r²SCAN-D4": 32.4, "LC-ωPBE-D3(BJ)": 33.7, "CCSD(T)": 58.3, "ωB97M-V in C-PCM": 58.2}, "energy_without_thermal_terms_by_ωB97M-V_kJ_per_mol": 0.5, "centre": "Si2", "centre's_charge": 1.82, "centre's_neighbours": [{"atoms": "Si2–As5", "group": "AsH₃, which leaves", "length_ang": 2.389, "bond_order": 0.79, "charge": 0.17}, {"atoms": "Si2–F1", "group": "F", "length_ang": 1.629, "bond_order": 0.61, "charge": -0.59, "hydrogen_bonds_accepted": 0, "angle_from_the_leaving_atom": 125}, {"atoms": "Si2–F3", "group": "F", "length_ang": 1.68, "bond_order": 0.53, "charge": -0.64, "hydrogen_bonds_accepted": 0, "angle_from_the_leaving_atom": 88}, {"atoms": "Si2–F4", "group": "F", "length_ang": 1.631, "bond_order": 0.6, "charge": -0.6, "hydrogen_bonds_accepted": 0, "angle_from_the_leaving_atom": 120}, {"atoms": "Si2–F6", "group": "F", "length_ang": 1.706, "bond_order": 0.49, "charge": -0.61, "hydrogen_bonds_accepted": 1, "angle_from_the_leaving_atom": 88}], "other_changing_bonds": [{"atoms": "As5–H13", "length_ang": 1.676, "bond_order": 0.65}, {"atoms": "O7–H13", "length_ang": 1.372, "bond_order": 0.28}], "other_imaginary_modes_counted_as_real_per_cm": ["8i"]}, {"point": "intermediate 3", "what": "an adduct", "molecules": "AsSiH₃F₄ + 3 H₂O", "free_energy_at_25_C_kJ_per_mol": {"ωB97M-V": -6.2, "PBE0-D3(BJ)": 2.8, "r²SCAN-D4": -5.3, "LC-ωPBE-D3(BJ)": -12.2, "CCSD(T)": -2.6, "ωB97M-V in C-PCM": 13.2}, "energy_without_thermal_terms_by_ωB97M-V_kJ_per_mol": -51.7, "centre": "Si2", "centre's_charge": 1.96, "centre's_neighbours": [{"atoms": "Si2–As5", "group": "AsH₃, which leaves", "length_ang": 2.575, "bond_order": 0.54, "charge": 0.33}, {"atoms": "Si2–F1", "group": "F", "length_ang": 1.611, "bond_order": 0.62, "charge": -0.58, "hydrogen_bonds_accepted": 0, "angle_from_the_leaving_atom": 86}, {"atoms": "Si2–F3", "group": "F", "length_ang": 1.612, "bond_order": 0.62, "charge": -0.58, "hydrogen_bonds_accepted": 0, "angle_from_the_leaving_atom": 86}, {"atoms": "Si2–F4", "group": "F", "length_ang": 1.648, "bond_order": 0.57, "charge": -0.59, "hydrogen_bonds_accepted": 1, "angle_from_the_leaving_atom": 180}, {"atoms": "Si2–F6", "group": "F", "length_ang": 1.611, "bond_order": 0.62, "charge": -0.58, "hydrogen_bonds_accepted": 0, "angle_from_the_leaving_atom": 86}]}, {"point": "saddle 5", "what": "Between the two ends of its descents, Si2–O9 forms and Si2–As5 breaks.", "unstable_mode_per_cm": "117i", "that_mode_mostly_changes": ["Si2–As5"], "free_energy_at_25_C_kJ_per_mol": {"ωB97M-V": -10.9, "PBE0-D3(BJ)": 2.9, "r²SCAN-D4": -8.2, "LC-ωPBE-D3(BJ)": -9.3, "CCSD(T)": -9.2, "ωB97M-V in C-PCM": -2.9}, "energy_without_thermal_terms_by_ωB97M-V_kJ_per_mol": -49.4, "note": "By ωB97M-V, with the thermal terms, it lies under a neighbouring minimum, and so is no barrier from that side.", "centre": "Si2", "centre's_charge": 2.05, "centre's_neighbours": [{"atoms": "Si2–As5", "group": "AsH₃, which leaves", "length_ang": 2.829, "bond_order": 0.35, "charge": 0.23}, {"atoms": "Si2–F1", "group": "F", "length_ang": 1.613, "bond_order": 0.62, "charge": -0.59, "hydrogen_bonds_accepted": 0, "angle_from_the_leaving_atom": 180}, {"atoms": "Si2–F3", "group": "F", "length_ang": 1.594, "bond_order": 0.65, "charge": -0.56, "hydrogen_bonds_accepted": 0, "angle_from_the_leaving_atom": 82}, {"atoms": "Si2–F4", "group": "F", "length_ang": 1.593, "bond_order": 0.65, "charge": -0.56, "hydrogen_bonds_accepted": 0, "angle_from_the_leaving_atom": 81}, {"atoms": "Si2–F6", "group": "F", "length_ang": 1.596, "bond_order": 0.64, "charge": -0.56, "hydrogen_bonds_accepted": 0, "angle_from_the_leaving_atom": 81}]}, "the products' complex"], "barrier_at_25_C_kJ_per_mol": {"ωB97M-V": 47.8, "PBE0-D3(BJ)": 40.3, "r²SCAN-D4": 35.8, "LC-ωPBE-D3(BJ)": 38.1, "CCSD(T)": 58.3, "ωB97M-V in C-PCM": 58.2}}, "other_minima": [{"point": "intermediate 4", "what": "an adduct", "molecules": "AsSiH₄OF₃ + HF + 2 H₂O", "free_energy_at_25_C_kJ_per_mol": {"ωB97M-V": 31.6, "PBE0-D3(BJ)": 32.4, "r²SCAN-D4": 28.0, "LC-ωPBE-D3(BJ)": 28.7, "CCSD(T)": 37.8, "ωB97M-V in C-PCM": 34.5}, "energy_without_thermal_terms_by_ωB97M-V_kJ_per_mol": -26.4, "centre": "Si2", "centre's_charge": 1.71, "centre's_neighbours": [{"atoms": "Si2–As5", "group": "AsH₂, which leaves", "length_ang": 2.367, "bond_order": 0.94, "charge": -0.11}, {"atoms": "Si2–F1", "group": "F", "length_ang": 1.631, "bond_order": 0.6, "charge": -0.6, "hydrogen_bonds_accepted": 0, "angle_from_the_leaving_atom": 119}, {"atoms": "Si2–F3", "group": "F", "length_ang": 1.63, "bond_order": 0.6, "charge": -0.6, "hydrogen_bonds_accepted": 0, "angle_from_the_leaving_atom": 125}, {"atoms": "Si2–F4", "group": "F", "length_ang": 1.672, "bond_order": 0.54, "charge": -0.63, "hydrogen_bonds_accepted": 0, "angle_from_the_leaving_atom": 96}, {"atoms": "Si2–O9", "group": "OH₂", "length_ang": 1.962, "bond_order": 0.36, "charge": -0.71, "hydrogen_bonds_accepted": 0, "angle_from_the_leaving_atom": 91}]}], "net_reaction": {"about": "That bond's reaction with the neutral reagent, between separate molecules in the continuum with no explicit water, each at 1 mol/L but for water, which is pure. Against eight measured equilibria, ωB97M-V's net reactions are 28 kJ/mol (109%) too favourable for the four in which HF replaces a borate's OH, and 6 (47%) off on average for the rest. Against the NBS tables (Wagman et al., J. Phys. Chem. Ref. Data 11, Suppl. 2, 1982), ωB97M-V in SMD hydrates a lone HF 14 kJ/mol (43%) too weakly, and a water 4 kJ/mol (16%) too strongly, which by itself makes the side with HF too high.", "smiles": "F + F[Si](F)(F)[AsH2] >> F[Si](F)(F)F + [AsH3]", "free_energy_at_25_C_kJ_per_mol": {"ωB97M-V": -92.3, "PBE0-D3(BJ)": -80.8, "r²SCAN-D4": -97.6, "LC-ωPBE-D3(BJ)": -84.8, "CCSD(T)": -96.9, "ωB97M-V in C-PCM": -100.5}, "energy_without_thermal_terms_by_ωB97M-V_kJ_per_mol": -86.4}, "other_saddles_or_held_points": {"about": "These are the structures' own B3LYP-D4 energies, with no thermal terms, above the reactants' complex. None is on the paths above.", "list": [{"between": ["intermediate 3", "an adduct"], "is_a_saddle": true, "energy_kJ_per_mol": -10.1, "changing_bonds_ang": ["Si–O 3.13"]}, {"between": ["the reactants' complex", "intermediate 4"], "is_a_saddle": false, "energy_kJ_per_mol": 9.2, "changing_bonds_ang": ["Si–O 3.37"]}, {"between": ["the reactants' complex", "an adduct"], "is_a_saddle": true, "energy_kJ_per_mol": 16.5, "changing_bonds_ang": ["Si–O 1.84", "F–H 1.62", "F–H 1.06", "O–H 1.16", "O–H 1.33", "O–H 1.27"]}, {"between": ["the products' complex", "an adduct"], "is_a_saddle": true, "energy_kJ_per_mol": 17.8, "changing_bonds_ang": ["Si–As 2.43", "Si–F 2.64", "F–H 1.02", "O–H 1.41"]}, {"between": ["intermediate 2", "an adduct"], "is_a_saddle": true, "energy_kJ_per_mol": 19.7, "changing_bonds_ang": ["As–H 1.80", "O–H 1.23"]}, {"between": ["intermediate 1", "an adduct"], "is_a_saddle": true, "energy_kJ_per_mol": 23.5, "changing_bonds_ang": ["Si–O 2.11", "As–H 1.79", "O–H 1.59", "O–H 1.23"]}, {"between": ["an adduct", "an adduct"], "is_a_saddle": true, "energy_kJ_per_mol": 30.6, "changing_bonds_ang": ["As–H 1.72", "F–H 1.05", "O–H 1.33", "O–H 1.31"]}]}, "starts_in_the_search": 8746, "doubts": ["Some of these results are doubtful; see the notes after them."], "series": ["SiF₃ bound to a dopant, in which what changes is the group that leaves", "SiF₃–AsH₂ with each etchant"], "structures_ang": {"the separate cluster": ["F -1.300 -0.620 1.153", "Si 0.124 0.010 0.760", "F 0.195 1.382 1.590", "F 1.194 -0.956 1.465", "As 0.564 0.317 -1.513", "H 0.035 -1.090 -1.782", "H -0.812 0.956 -1.673"], "the reactants' complex": ["F 1.985 0.447 -3.012", "Si 1.029 0.660 -1.718", "F -0.056 1.689 -2.306", "F 0.330 -0.785 -1.638", "As 2.442 1.245 0.058", "F -1.120 -2.666 1.541", "O -2.685 -0.979 -0.055", "O 0.358 -0.838 2.118", "O -0.674 0.825 0.282", "H 3.374 1.989 -0.893", "H 1.619 2.485 0.374", "H -0.461 -1.929 1.795", "H -2.236 -1.695 0.440", "H -2.764 -1.313 -0.962", "H 1.284 -1.000 1.873", "H 0.049 -0.118 1.502", "H -0.997 1.710 0.512", "H -1.477 0.274 0.090"], "saddle 1": ["F 1.861 -2.246 -1.651", "Si 1.076 -1.925 -0.287", "F 1.558 -3.183 0.624", "F 1.867 -0.746 0.480", "As -1.266 -1.914 -0.184", "F 0.523 0.006 -1.655", "O 1.599 1.982 1.525", "O -0.158 1.935 -0.497", "O -2.514 1.318 0.619", "H -1.326 -3.392 0.180", "H -1.381 -2.168 -1.678", "H 0.189 0.933 -1.103", "H 2.352 2.583 1.410", "H 1.968 1.092 1.395", "H 0.479 2.042 0.264", "H -1.053 1.755 -0.090", "H -2.487 0.346 0.554", "H -3.287 1.580 0.094"], "intermediate 1": ["F -0.340 3.442 0.184", "Si -0.772 1.896 -0.141", "F -2.207 2.410 -0.871", "F -0.211 1.379 -1.608", "As -1.889 0.384 1.309", "F 0.752 1.375 0.555", "O 1.680 -1.028 0.156", "O 1.378 -0.836 -2.365", "O -0.154 -2.614 0.953", "H -1.213 0.893 2.572", "H -3.152 1.204 1.503", "H 1.377 -0.114 0.419", "H 0.966 -1.692 0.502", "H 1.627 -1.025 -0.876", "H 2.187 -0.623 -2.858", "H 0.852 -0.013 -2.360", "H -0.911 -2.015 1.113", "H 0.031 -3.024 1.814"], "saddle 2": ["F 2.283 -1.236 2.170", "Si 1.199 -0.186 1.523", "F 0.064 -1.438 1.058", "F 0.222 0.080 2.832", "As 1.704 0.025 -0.824", "F 2.035 1.231 1.877", "O -1.324 0.240 -2.265", "O -0.753 1.543 0.727", "O -2.046 -1.188 -0.380", "H 3.097 0.620 -0.683", "H 2.210 -1.402 -0.983", "H -1.241 -1.287 0.214", "H -1.762 -0.568 -1.217", "H -0.354 0.328 -2.121", "H -0.594 1.820 -0.189", "H -1.425 -0.203 -3.125", "H -0.585 2.340 1.252", "H -2.729 -0.720 0.134"], "intermediate 2": ["F -0.851 0.643 1.444", "Si -0.810 0.991 -0.222", "F -0.929 -0.702 -0.630", "F -2.480 1.075 -0.338", "As 1.632 0.866 -0.370", "F -0.733 2.661 0.027", "O 0.433 -2.546 0.517", "O -0.911 1.335 -2.221", "O 0.699 -1.246 2.579", "H 1.726 -0.124 -1.527", "H 1.827 2.071 -1.286", "H 1.613 -0.933 2.683", "H -0.110 -3.340 0.671", "H -0.118 -1.899 -0.020", "H -0.108 1.742 -2.592", "H 0.600 -2.034 1.473", "H -1.659 1.894 -2.496", "H 0.177 -0.455 2.308"], "saddle 3": ["F -0.409 -0.025 2.901", "Si 0.750 0.559 1.821", "F 1.674 1.159 0.544", "F 0.741 2.061 2.570", "As 0.617 -1.574 0.548", "F 2.062 0.028 2.720", "O -0.801 1.200 0.786", "O -0.754 1.201 -1.918", "O -0.874 -1.424 -2.071", "H 2.061 -1.992 0.362", "H 0.233 -2.661 1.530", "H -0.334 -1.778 -2.801", "H -1.643 0.780 1.029", "H -0.752 1.208 -0.209", "H -0.856 -0.419 -2.146", "H 0.060 1.580 -2.292", "H -1.481 1.718 -2.304", "H -0.293 -1.618 -1.070"], "the products' complex": ["F 1.389 2.138 -1.272", "Si 1.781 0.665 -0.588", "F 2.040 1.368 0.855", "F 3.062 0.513 -1.579", "As -0.440 -0.927 2.769", "F 2.061 -0.847 0.059", "O 0.228 0.110 -1.055", "O -1.520 1.504 -2.250", "O -0.710 -2.135 -0.428", "H -0.572 0.585 2.650", "H 0.958 -0.862 3.368", "H -1.615 -2.247 -0.762", "H -0.473 0.703 -1.534", "H -0.153 -0.835 -0.816", "H -2.352 1.008 -2.330", "H -1.753 2.308 -1.757", "H -0.800 -2.062 0.547", "H -1.133 -0.987 4.124"], "saddle 4": ["F 2.403 2.792 -0.685", "Si 1.216 1.821 -0.134", "F 0.319 3.137 0.402", "F 1.424 1.288 1.394", "As -0.691 1.122 -1.390", "F 2.042 0.453 -0.732", "O -2.567 -0.649 0.228", "O -0.714 -1.690 1.785", "O 1.310 -2.116 0.013", "H -0.201 0.451 -2.639", "H -1.345 2.361 -1.929", "H -2.903 -1.362 -0.341", "H -1.770 0.150 -0.553", "H -1.894 -1.079 0.847", "H -0.418 -1.031 2.432", "H 0.065 -1.841 1.190", "H 1.641 -1.241 -0.272", "H 2.084 -2.566 0.385"], "intermediate 3": ["F -0.017 1.465 2.781", "Si 0.171 0.741 1.354", "F 0.719 1.605 0.109", "F 1.652 0.119 1.726", "As -2.141 1.702 0.754", "F -0.500 -0.705 1.120", "O 2.520 -2.032 0.070", "O 1.124 -0.921 -2.045", "O -1.614 -1.276 -1.906", "H -2.292 3.191 0.879", "H -3.298 1.201 1.569", "H 2.405 -1.354 0.760", "H -0.637 -1.136 -1.911", "H 3.478 -2.081 -0.074", "H -2.620 1.461 -0.648", "H 1.645 -1.315 -1.304", "H 1.345 0.023 -2.028", "H -1.939 -0.689 -1.208"], "saddle 5": ["F -1.312 2.103 0.054", "Si -1.554 0.528 -0.193", "F -3.015 0.605 -0.827", "F -1.439 0.031 1.316", "As -1.967 -2.238 -0.618", "F -0.343 0.260 -1.197", "O 1.811 2.403 -1.080", "O 1.498 -1.439 1.128", "O 1.802 1.289 1.454", "H -2.234 -2.734 -2.019", "H -3.131 -2.901 0.079", "H 1.279 1.783 -1.605", "H 1.807 1.721 0.567", "H 2.686 2.392 -1.498", "H 2.314 -1.829 1.473", "H -0.887 -3.218 -0.233", "H 1.075 1.711 1.937", "H 1.610 -0.468 1.262"], "intermediate 4": ["F -0.225 -2.138 2.400", "Si 0.592 -0.774 2.036", "F 2.138 -1.008 1.574", "F 1.015 -0.515 3.634", "As -0.620 1.243 1.779", "F -2.308 -1.000 -0.764", "O 1.193 0.266 -1.743", "O -1.470 0.695 -2.257", "O 0.184 -1.276 0.184", "H 0.334 2.054 2.644", "H 0.063 1.628 0.477", "H -1.994 -0.256 -1.404", "H 1.715 1.021 -1.424", "H 1.733 -0.151 -2.434", "H -1.725 1.586 -1.969", "H -0.488 0.647 -2.146", "H -0.773 -1.293 -0.067", "H 0.635 -0.729 -0.521"]}, "notes_on_the_results": {"doubts": ["For the products' complex: a further imaginary mode of 132i cm⁻¹ remained, though it was pushed along that mode and relaxed again."]}, "run_times": ["search by a learned potential (OrbMol-v2) plus a model of solvation, 2 runs (11 to 18 atoms): 238 to 1,291 s each on 16 vCPUs (AMD EPYC).", "convergence of saddles, with the descents to their ends, by B3LYP-D4 in C-PCM water, in PySCF, 13 runs (18 atoms): 178 to 1,016 s each on 8 vCPUs (AMD EPYC).", "relaxation of the lowest candidates by B3LYP-D4 in C-PCM water, in PySCF, 8 runs (18 atoms): 148 to 480 s each on 8 vCPUs (AMD EPYC, Intel Xeon).", "vibrations by B3LYP-D4 in C-PCM water, in PySCF, 12 runs (18 atoms): 256 to 602 s each on 16 vCPUs (AMD EPYC, Intel Xeon).", "def2-TZVPD single points in PySCF, in four functionals in SMD water, and in ωB97M-V also in C-PCM and a vacuum, 22 runs (2 to 18 atoms): 11 to 622 s each on 4 vCPUs (AMD EPYC, Intel Xeon).", "search by a learned potential (OrbMol-v2) plus a model of solvation, 4 runs (2 to 7 atoms): 11 to 22 s each on 4 vCPUs (AMD EPYC, Intel Xeon).", "relaxation of the lowest candidates by B3LYP-D4 in C-PCM water, in PySCF, 5 runs (2 to 11 atoms): 12 to 117 s each on 4 vCPUs (AMD EPYC, Intel Xeon).", "vibrations by B3LYP-D4 in C-PCM water, in PySCF, 5 runs (2 to 11 atoms): 7 to 113 s each on 4 vCPUs (AMD EPYC)."]}